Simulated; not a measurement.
{"formula": "YAl2Sn", "space_group": "P4/mmm", "property": "optical response and colour of a metal", "method": {"name": "r²SCAN", "program": "dft", "known_error": "In our tests on 21 metals, its reflectance near 633 nm missed the measured one by 4 percentage points in the median, but by 19 to 28 in copper, TiN and AuAl₂, and in an earlier test by 38 in VN."}, "notes": ["The spectrum is that of independent particles, without local fields or spin–orbit coupling. The free electrons' damping isn't calculated, but taken as 0.1 eV. The transitions between bands are smeared by 0.1 eV, and their lifetimes, which would smooth peaks and dips, are left out.", "A reflectance is a flat surface's at normal incidence, and the colour is that of its mirror reflection in daylight. They and ε are means over polarisations. The film is free-standing and has that mean ε, and the sunlight is AM1.5G. The sphere is far smaller than the wavelength, and a value for a range is a mean over photon energy.", "The lowest plasmon is taken as the first energy at which ε₁ rises through zero with an ε₂ under 2, or under 5 if that zero is sharp. The strongest peak of energy loss can lie far higher. Over 8 eV ε₁ often grazes zero, so the plasmon can be many eV wide, and another zero could have counted. Its energy hasn't been tested against measurement."], "structure": {"cell": {"a": 4.409, "c": 4.392}, "sites": [["Y", "1a", 0, 0, 0], ["Al", "2e", 0, 0.5, 0.5], ["Sn", "1c", 0.5, 0.5, 0]], "relaxed_in": "r²SCAN", "starting_structure": "a calculated one from the Alexandria database"}, "values": {"unscreened_plasma_energy_of_free_electrons_eV": 7.21, "least_unscreened_plasma_energy_over_polarisations_eV": 6.99, "polarisation_of_plasmon_and_onset": "none, as they are those of the mean ε", "lowest_plasmon_eV": 14.49, "interband_onset_eV": null, "reflectance_percent": {"450 nm": 66, "550 nm": 66, "633 nm": 64, "650 nm": 64}, "permittivity_at_633_nm": {"ε1": -8.3, "ε2": 24}, "interband_ε2": {"0.5 eV": 67, "0.75 eV": 39, "1 eV": 28, "1.25 eV": 23, "1.5 eV": 22, "2 eV": 24, "3 eV": 14, "5 eV": 7.7}, "plasmonic_quality_−ε1/ε2_at_633_nm": 0.34, "colour_CIELAB": {"L*": 85, "a*": -2, "b*": 0, "C*": 2}, "sunlight_absorbed_by_an_opaque_piece_percent": 28, "daylight_through_a_10_nm_film_percent": 17, "width_of_hyperbolic_range_eV": 0.0, "absorption_of_a_small_sphere_in_water_um2_per_um3": {"400 to 700 nm": 12, "700 to 1350 nm": 4.1}, "mean_interband_ε2_from_800_to_2500_nm": 32}, "ground_state": {"method": "r²SCAN", "program": "dft", "energy_above_hull_meV_per_atom": 94, "magnetic_order": "none"}, "notes_on_the_results": {"notes": ["The free electrons' plasma energy is 7.21 eV (7.0 across c and 7.6 along c). With the transitions between bands, the lowest plasmon lies at 14.49 eV, where the mean ε₁ rises through zero and ε₂, with the free electrons' part, is 0.13.", "The mean ε₂ of the transitions between bands is already over 1 at 0.3 eV, the lowest energy that is looked at, so no onset is given. A clear window, in which it stays under 1 just above the plasmon, is looked for only where the plasmon lies under 5 eV.", "At 633 nm, depending on the polarisation, it reflects 63% across c and 65% along c, a contrast of 2 points.", "The absorption of a small sphere of it in water has no strong, clear peak between 0.5 and 5 eV, but rises to 66 μm² per μm³ by 5 eV. The sphere's plasmon needs ε₁ near −3.5 and a small ε₂."]}, "run_times": {"this_property": ["r²SCAN single point with independent-particle optics (4 atoms, 686 k-points, 47 bands, k·p interpolation between the k-points): 20 s on 4 vCPUs (AMD EPYC)."]}}